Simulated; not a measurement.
{"formula": "PbCuTe2O7", "space_group": "Pbcm", "property": "magnetic ground state among collinear orders", "method": {"name": "r²SCAN+U (U = 3 eV on Cu)", "program": "dft", "known_error": "It can choose the wrong order, or give one to a crystal that really has none, and on three antiferromagnets of divalent Cu in our tests, r²SCAN with a U made the strongest coupling 1.3 to 1.9 times the measured one. Its competing phases and elements may have used any of our builds. Put on one zero, their energies agreed within 0.13 meV per atom in nine of ten, but about one magnetic run in fifty ended in another state."}, "notes": ["The moments are spins alone, and a site's is that within a sphere whose radius is about 0.4 of its atom's shortest bond.", "A label such as O4 counts that element's sites, in the structure's order.", "The values with spin–orbit coupling rest on a further run, with no atom moved and the spins started along c. All the others leave it out.", "In our tests on ten oxides and oxychlorides of divalent Cu, the gap in r²SCAN with a U missed measured ones by 0.4 eV on average, and was from 1.0 too narrow to 0.4 too wide.", "Where Cu is beyond divalent, the gap and the moments can be false: r²SCAN with a U gave both to LaCuO₃, whose films are paramagnetic metals (Wang et al., arXiv:2504.07369, 2025)."], "caution": "Some of these results are doubtful; see the notes after them.", "structure": {"cell": {"a": 7.21, "b": 15.171, "c": 5.482}, "sites": [["Pb", "4d", 0.2197, 0.0353, 0.25], ["Cu", "4d", 0.2558, 0.6138, 0.25], ["Te", "4d", -0.0012, 0.8282, 0.25], ["Te", "4d", 0.4926, 0.3257, 0.25], ["O", "4c", 0.1097, 0.25, 0], ["O", "4d", 0.2388, 0.3879, 0.25], ["O", "4d", 0.2307, 0.7691, 0.25], ["O", "8e", 0.0711, 0.5891, 0.5028], ["O", "8e", 0.4476, 0.5987, 0.0052]], "relaxed_in": "r²SCAN+U (U = 3 eV on Cu)", "starting_structure": "a measured one from the Crystallography Open Database"}, "values": {"magnetic_order": "antiferromagnetic", "kind_of_order_is_decided_in_this_method": true, "net_moment_μB_per_formula_unit": 0.0, "site_moments_μB": {"Cu": [0.71, -0.71], "O4": [0.06, -0.06], "O5": [0.06, -0.06]}, "with_spin_orbit": {"sizes_of_spin_moments_μB": {"Cu": 0.71}}, "without_it_on_the_same_k_points": {"sizes_of_spin_moments_μB": {"Cu": 0.71}}, "list_of_orders": [{"order": "the ground state's order (spins opposed in half of the Cu–Cu pairs at 4.95 Å, half at 5.65 Å, half at 5.75 Å and none at 7.21 Å)", "energy_meV_per_magnetic_atom": -13.2}, {"order": "spins opposed in half of the Cu–Cu pairs at 4.95 Å, half at 5.65 Å, half at 5.75 Å and all at 7.21 Å", "energy_meV_per_magnetic_atom": -12.8}, {"order": "spins opposed in all of the Cu–Cu pairs at 4.95 Å, all at 5.65 Å, none at 5.75 Å and all at 7.21 Å", "energy_meV_per_magnetic_atom": -2.2}, {"order": "spins opposed in all of the Cu–Cu pairs at 4.95 Å, none at 5.65 Å, all at 5.75 Å and all at 7.21 Å", "energy_meV_per_magnetic_atom": -2.1}, {"order": "parallel spins", "energy_meV_per_magnetic_atom": 0}]}, "ground_state": {"method": "r²SCAN+U", "program": "dft", "energy_above_hull_meV_per_atom": 0}, "notes_on_the_results": {"notes": ["By their coarse meshes of k-points, the list's energies can be several meV off.", "Spins are opposed in half of the Cu–Cu pairs at 4.96 Å and in all at 5.48 Å. The spins form (001) layers 2.7 Å apart, two up and two down.", "This is the lowest state found from 12 collinear starts. The list's distances and energies, per Cu, are from rougher runs with fewer k-points, on the structure relaxed from parallel spins. With the two compared states relaxed and with the full k-points, this state lies 13.3 meV per Cu below parallel spins. The list leaves out further states, from −2.1 up.", "The electrons with a U may settle in several states, and this is the lowest that a search found in this cell."]}}